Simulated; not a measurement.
{"formula": "MgMnSi2O6", "space_group": "C2/c", "property": "magnetic ground state among collinear orders", "method": {"name": "r²SCAN+U (U = 1.7 eV on Mn)", "program": "dft", "known_error": "On oxides and halides with a U in our tests, it told rightly whether a magnet has a net moment or is an antiferromagnet in 158 of 184, missed measured ordered moments by 0.3 μB on average, and gave an order to 10 of 11 that really have none. Its competing phases and elements may have used one too. Put on one zero, their energies agreed within 0.13 meV per atom in nine of ten, but about one magnetic run in fifty ended in another state."}, "notes": ["The moments are spins alone, and a site's is that within a sphere whose radius is about 0.4 of its atom's shortest bond.", "In our tests on oxides of divalent Mn or Ni, the gap in r²SCAN with a U was mostly too narrow, by up to 1.8 eV."], "caution": "Some of these results are doubtful; see the notes after them.", "values": {"magnetic_order": "antiferromagnetic", "kind_of_order_is_decided_in_this_method": true, "net_moment_μB_per_formula_unit": 0.0, "site_moments_μB": {"Mn": [4.2, -4.2]}, "list_of_orders": [{"order": "the ground state's order (spins opposed in all of the Mn–Mn pairs at 3.26 Å, all at 5.47 Å and none at 6.80 Å)", "energy_meV_per_magnetic_atom": -4.1}, {"order": "spins opposed in all of the Mn–Mn pairs at 3.26 Å, half at 5.47 Å and half at 6.80 Å", "energy_meV_per_magnetic_atom": -4.1}, {"order": "spins opposed in all of the Mn–Mn pairs at 3.26 Å, none at 5.47 Å and all at 6.80 Å", "energy_meV_per_magnetic_atom": -4.0}, {"order": "spins opposed in half of the Mn–Mn pairs at 3.26 Å, all at 5.47 Å and half at 6.80 Å", "energy_meV_per_magnetic_atom": -2.6}, {"order": "parallel spins", "energy_meV_per_magnetic_atom": 0}]}, "structure": {"cell": {"a": 10.208, "b": 8.99, "c": 5.394, "beta": 112.45}, "sites": [["Mg", "4e", 0, 0.2588, 0.25], ["Mn", "4e", 0, 0.8977, 0.25], ["Si", "8f", 0.2065, 0.4125, 0.6916], ["O", "8f", 0.1193, 0.2608, 0.6426], ["O", "8f", 0.1225, 0.0979, 0.1764], ["O", "8f", 0.1542, 0.5261, 0.8768]], "relaxed_in": "r²SCAN+U (U = 1.7 eV on Mn)", "starting_structure": "a calculated one from the Materials Project"}, "ground_state": {"method": "r²SCAN+U", "program": "dft", "energy_above_hull_meV_per_atom": 33}, "notes_on_the_results": {"notes": ["By their coarse meshes of k-points, the list's energies can be several meV off.", "The crystal lies 33 meV per atom above another structure of this formula, one from the Materials Project in space group Pbca.", "Spins are opposed in all of the Mn–Mn pairs at 3.26 Å. The spins form alternating (001) layers, 2.5 Å apart.", "This is the lowest state found from ten collinear starts. The list's distances and energies, per Mn, are from rougher runs with fewer k-points, on the structure relaxed from parallel spins. With the full k-points, and relaxed only where that promised a gain, this state lies 4.1 meV per Mn below parallel spins. Relaxing this order promised next to no gain, so its structure is the one to which the parallel start relaxed. The list leaves out further states, from −2.6 up."]}}